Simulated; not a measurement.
{"formula": "CaPuI6", "space_group": "R-3", "property": "refractive index and optical absorption", "method": {"name": "r²SCAN+rVV10 by independent particles, moved to HSE06's gap, without excitons, local fields, phonons or spin–orbit coupling", "program": "dft", "known_error": "We have no test on magnets, and in our tests on 54 other crystals with direct gaps over 1.2 eV, it missed the refractive index measured below the gap by 3% on average."}, "notes": ["In a magnet one shift for all transitions is crude, and those within an ion's own shell, which colour many such crystals, are missing. With Pu, spin–orbit coupling could lower the edge by anything from almost nothing to about 1.2 eV, and no value from this spectrum is corrected for that. If p, d or f levels of Pu and I form a band edge, spin–orbit coupling mixes them, which can brighten a weak or forbidden transition, though not one that parity forbids. r²SCAN+rVV10 misplaces the f levels of Pu, so the transitions from or to them are unreliable.", "Spin–orbit coupling, which is left out, splits a partly filled f shell, and may change the gap and this spectrum markedly.", "The onsets share the error of HSE06's gap. We have no test on such magnets, and in our tests on four magnetic dioxides of actinides HSE06 missed the measured gap by 0.3 eV on average.", "Coordinates of k are in the reciprocal axes of the conventional cell.", "The remaining notes are on the crystal's structure and ground state.", "A partly filled 5f shell has several states in r²SCAN, and a calculation can end in one that is up to 0.1 eV per atom above the lowest, with another gap and another ranking of the magnetic orders.", "r²SCAN puts the filled 5f levels of plutonium too high and the empty ones too low, so the real gap may be much wider than r²SCAN's, as it was by 1.5 to 2 eV in our tests of three dioxides.", "r²SCAN+rVV10 can choose the wrong magnetic order, or give one to a crystal that really has none."], "caution": "Some of these results are doubtful; see the notes after them.", "values": {"refractive_index_at_long_wavelengths": 2.39, "electronic_permittivity": 5.71, "refractive_index_at_589_nm": 1.95, "refractive_index_at_589_nm_by_polarisation": {"across c": 2.1, "along c": 1.63}, "birefringence_at_long_wavelengths": 0.152, "birefringence_at_589_nm": 0.465, "abbe_number": null, "onset_of_direct_absorption_at_1_per_μm_eV": 1.21, "onset_above_band_gap_eV": 0.01, "onset_of_direct_absorption_at_10_per_μm_eV": 1.38, "direct_absorption_at_589_nm_per_μm": 10, "efficiency_of_an_ideal_solar_cell_0.5_μm_thick_by_direct_absorption_percent": 32.7}, "structure": {"cell": {"a": 7.422, "c": 20.954}, "sites": [["Ca", "3a", 0, 0, 0], ["Pu", "3b", 0, 0, 0.5], ["I", "18f", -0.0035, 0.3462, 0.0837]], "relaxed_in": "r²SCAN+rVV10", "starting_structure": "a guess, made by putting other elements into a known structure and scaling its cell"}, "ground_state": {"method": "r²SCAN+rVV10", "program": "dft", "energy_above_hull_meV_per_atom": 58, "magnetic_order": "ferromagnetic", "kind_of_order_is_decided_in_this_method": false}, "notes_on_the_results": {"notes": ["Every transition is moved up by 0.58 eV, which makes the least direct gap 1.21 eV, as in HSE06. That is also its band gap, to within 0.02 eV.", "The transition across r²SCAN+rVV10's least direct gap, at the zone-boundary point k = (0, 0, 1.5), is forbidden or nearly so: its Kane energy 2|p|²/m is under 0.01 eV. No transition at that point up to 3.0 eV higher has a mean Kane energy of 1 eV.", "Up to 8 eV, the mean ε₂, smoothed by 0.1 eV, has 5 peaks, of which the lowest in energy and the most prominent are 4.2 at 1.5 eV, 3.5 at 4.4 eV, 4.6 at 5.8 eV and 4.9 at 7.2 eV.", "Light of 589 nm lies above the direct gap, so the index there is the real part of a complex one, which we haven't tested and which can change fast with the wavelength. The mean index rises by 0.1471 from 656 to 486 nm, for an Abbe number of 6.5, which doesn't count, since the crystal absorbs at or near those wavelengths.", "Sunlight (AM1.5G) offers 40.2 mA/cm² above the band gap of 1.20 eV, of which a film 500 nm thick on a mirror, with no reflection at its front, absorbs 39.4. With only the radiative loss of a perfect absorber with that gap, a film's efficiency would be 32.7%.", "The remaining notes are on the crystal's structure and ground state.", "The ground state's moments on plutonium are the spins alone, without the orbital moments that spin–orbit coupling brings. The real moments on plutonium, and their order, may be quite different, or they may vanish.", "The magnetic order is undecided, since the lowest states are too close to rank with confidence.", "The gap depends on the order: in r²SCAN+rVV10 and on the same k-points, another state, with opposed spins and no net moment, has a gap that is 0.09 eV wider."]}, "run_times": {"this_property": ["HSE06 single point with band energies, 2 runs (8 atoms, 25 k-points, bands at 4 k-points, spin-polarised): 6.1 to 10 min each on 16 vCPUs (Intel Xeon).", "PBEsol+U single point, 2 runs (8 atoms, 2×2×2 k-mesh, spin-polarised): 22 to 66 s each on 4 vCPUs (Intel Xeon).", "PBEsol+U search for the lowest filling of the orbitals (8 atoms, 2×2×2 k-mesh, spin-polarised, light settings): 4.5 min on 4 vCPUs (Intel Xeon).", "r²SCAN+rVV10 single point with independent-particle optics, 2 runs (8 atoms, 128 k-points, spin-polarised): 72 s (1 k-point for the optics, 32 empty bands) and 5.4 min (73 empty bands, k·p interpolation between the k-points) on 16 vCPUs (Intel Xeon).", "Together these used 6.5 vCPU-hours."]}}